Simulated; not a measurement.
{"formula": "Sr3Ti2O7", "space_group": "I4/mmm", "property": "point defect", "of": {"defect": "N on O's site", "site": ["O", "8g", 0, 0.5, 0.0961]}, "method": {"name": "HSE06 supercell at one k-point, with the atoms relaxed from where r²SCAN left them after a search in PBEsol, and corrected for its size, with r²SCAN's changes of energy in a larger supercell of 240 atoms", "program": "VASP 6.6.1, with our DFT code for the band gap and the permittivities, and pydefect 0.10.1 for the correction", "known_error": "Only two deep acceptors' levels were checked, which were 0.06 and 0.13 eV deeper than measured; those tests had no larger supercell and no relaxation in the hybrid."}, "notes": ["Each charge's spin was chosen at a k-point that splits degenerate levels, and in PBEsol unless another came close there, so a higher one may be the true one. Only the nearest neighbours are listed, so longer bonds may be left out. An element's sites are numbered in the order in which the structure lists them.", "In such a compound of Ti, HSE06's gap may be too wide as well as too narrow, and the levels' depths err with it.", "The remaining notes are on the crystal's structure and ground state.", "The gap in r²SCAN is typically 20 to 30% too narrow, by our tests."], "caution": "Some of these results are doubtful; see the notes after them.", "structure": {"cell": {"a": 3.902, "c": 20.343}, "sites": [["Sr", "2a", 0, 0, 0], ["Sr", "4e", 0, 0, 0.1843], ["Ti", "4e", 0, 0, 0.4024], ["O", "2b", 0, 0, 0.5], ["O", "4e", 0, 0, 0.3064], ["O", "8g", 0, 0.5, 0.0961]], "relaxed_in": "r²SCAN", "starting_structure": "a measured one from the Crystallography Open Database"}, "values": {"host_band_gap_eV": 3.46, "stable_charges": null, "transition_levels": [{"charges": "+3/+2", "above_valence_band_eV": 1.08, "below_conduction_band_eV": 2.38}, {"charges": "+2/-1", "above_valence_band_eV": null, "below_conduction_band_eV": null}]}, "ground_state": {"method": "r²SCAN", "program": "our DFT code", "energy_above_hull_meV_per_atom": 0, "magnetic_order": "none"}, "notes_on_the_results": {"notes": ["Charges from +3 to −1 were calculated, in a supercell of 108 atoms whose images lie 11.7 Å apart. There, at one mean-value k-point, away from Γ, VASP relaxed 63 defect structures with PBEsol, and then, with r²SCAN, the best at each charge that the defect held. A relaxation stops, often at its first step in the second functional, once it is predicted to gain under 4 meV more in the first or 8 meV in the second, and that gain is counted. One that runs out of steps may have up to 50 meV left. The size correction (after Kumagai and Oba) uses a static permittivity of 28 to 183 by axis. Each of three sites of O had its own search through the charges. The numbers here are for the site O3, on which the defect costs least in r²SCAN, to within 0.05 eV, at a charge of +2.", "VASP then relaxed the perfect cell and five of the defect's structures in HSE06, on the same lattice. The perfect cell's atoms moved by up to 0.01 Å, which gained 0.03 eV, and the defect's structures were given the same moves beforehand. The valence-band top is the perfect cell's highest level, moved by r²SCAN's step from its k-point to the true top. The gap of 3.46 eV is HSE06's by our DFT code on r²SCAN's structure, plus the 0.02 eV by which relaxing widened it at the cell's k-point.", "The study in r²SCAN has these doubts. The closed shell at a charge of +1 came out unstable beside a stable open one, from whose structure it wasn't started. So a lower form or spin of it may have been missed, and its energy and levels aren't settled. That charge may be the lowest in mid-gap, so the energy there isn't settled. The hybrid started only from its structures, so a level beside a charge of +1 isn't settled here either.", "With r²SCAN, VASP also relaxed the states that are stable or nearly so in a larger supercell, of 240 atoms whose images lie 15.3 Å apart, and corrected them likewise. That changed their energies by +0.08 eV at +3, +0.04 eV at +2, +0.01 eV at +1, −0.02 eV at 0 and −0.04 eV at −1. HSE06 wasn't run in that cell, and its energies at those charges are given the same changes.", "As the Fermi level rises through the gap, the defect's charge seems to go from +3 to +2, then −1. (+3/+2) lies 1.08 eV above the valence-band top and 2.38 eV below the conduction-band bottom. (+2/−1) isn't settled, and came out 1.72 eV above the valence-band top and 1.74 eV below the conduction-band bottom. It takes more than one electron at once (negative U), and there the charge +1 lies 0.16 eV higher and 0 lies 0.26 eV higher.", "Counting from the valence-band top, the study from r²SCAN's energies, in HSE06's gap of 3.44 eV on r²SCAN's structure, has (+3/+2) at 1.13 eV; (+2/−1) at 1.63 eV. Not all of that study's levels are settled.", "At a charge of −1, it has 2 Ti at 1.87 Å and 2 Sr at 2.68 Å, where O had 2 Ti at 1.95 Å and 2 Sr at 2.65 Å. At a charge of +2, with one unpaired electron and 81% of the atoms' spin on one N and one O, it has 1 O at 1.35 Å, 2 Ti at 2.04 to 2.14 Å and 2 Sr at 2.81 Å, where O had 2 Ti at 1.95 Å and 2 Sr at 2.65 Å, and one O atom has moved 1.3 Å towards the defect's site. At a charge of +3, with two unpaired electrons and 82% of the atoms' spin on one N and one O, it has 1 O at 1.26 Å, where O had 2 Ti at 1.95 Å and 2 Sr at 2.65 Å (of which 2 Sr are now 3.05 Å away and 2 Ti are now 2.19 to 2.24 Å away), and lies 0.5 Å off the site, and one O atom has moved 1.2 Å towards the defect's site.", "The defect's own relaxation in HSE06 gained 0.04 eV at +3, 0.03 eV at +2, 0.03 eV at +1, 0.00 eV at 0 and 0.01 eV at −1.", "The following capture's numbers are only for information, and aren't settled, since one of its two states isn't counted as stable. At a charge of 0 the defect can capture an electron from the conduction-band bottom, which frees 2.00 eV. The atoms then move, by 2.0 amu^½ Å in mass-weighted distance, and give 1.23 eV to phonons, so the emission peaks at 0.77 eV. Of that relaxation, 0.35 eV is the correction for the cell's size, mostly for the ions' polarisation beyond it. The motion and its forces are only those within the cell. By the forces that set off that motion, the phonons' mean energy is 65 meV, and so the Huang–Rhys factor is 19. That makes the band 0.66 eV wide at half its height in the cold, and 0.72 eV at 300 K. The two states' parabolas cross 0.12 eV up, which is the classical barrier to capture without light. Any error in HSE06's gap passes into these energies. This capture is at the level (0/−1), 1.46 eV above the valence-band top and 2.00 eV below the conduction-band bottom. That isn't among the levels above, since the state at a charge of 0 misses being stable by 0.26 eV where it comes nearest. In that state, with one unpaired electron and 59% of the atoms' spin on one N, it has 2 Ti at 1.97 Å and 2 Sr at 2.68 Å, where O had 2 Ti at 1.95 Å and 2 Sr at 2.65 Å.", "The levels on the other sites are only for information, and are from r²SCAN's energies in the first supercell, counted from HSE06's valence-band top. On O2 it costs 0.15 eV more in mid-gap, and has (+3/−1) at 1.63 eV. On O1 it costs 0.17 eV more in mid-gap, and has (+3/+2) at 1.31 eV; (+2/+1) at 1.57 eV; (+1/0) at 1.59 eV; (0/−1) at 1.72 eV."]}, "run_times": {"this_property": ["Our DFT code, r²SCAN single point (12 atoms, 64 k-points): 7 s on 4 vCPUs (AMD EPYC).", "Our DFT code, HSE06 single point with band energies (12 atoms, 64 k-points, bands at 4 k-points): 12 min on 16 vCPUs (AMD EPYC).", "Our DFT code, r²SCAN single point with band energies (12 atoms, 144 k-points, bands at 4 k-points): 9 s on 4 vCPUs (AMD EPYC).", "Our DFT code, r²SCAN DFPT Γ-point phonons, permittivity and Born charges with their ground state (12 atoms, 100 k-points, further k-points of its own for the field's response): 16 s on 16 vCPUs (AMD EPYC).", "pydefect, finite-size charge corrections, 78 runs: 2 to 5 s each on 4 vCPUs, summing to 4.1 min.", "Its runs, timed or not, include those on the perfect crystal, and the semilocal search for the defect's structures."]}}